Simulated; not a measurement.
{"title": "HCl(g) → Cl* + H*, at an adatom and the nearest rest atom (bare In and bare N) on InN(000-1)-2×2 with In adatoms", "sort": "dissociative adsorption", "process": "epitaxy on InN from the vapour, or its doping, pretreatment or contamination", "equation": "HCl(g) → Cl* + H*", "surface": "InN(000-1)-2×2 with In adatoms: the face that ends in N, with one adatom over a hollow and one rest atom in each 2×2 unit. It is clean. The site is an adatom and the nearest rest atom (In and N), which are bare. In the equation, * marks a group on the surface.", "molecules": ["hydrogen chloride"], "series": [{"series": "dissociative adsorption, as the crystal changes (reaction: HCl(g) → Cl* + H*; face: (000-1)-2×2 with metal adatoms; cover of the other sites: none; site: an adatom and the nearest rest atom)", "what_changes": "the crystal", "here": "InN, at an adatom and the nearest rest atom (bare In and bare N)"}, {"series": "dissociative adsorption, as the reaction changes (crystal: InN; face: (000-1)-2×2 with metal adatoms; cover of the other sites: none; at an adatom and the nearest rest atom (bare In and bare N))", "what_changes": "the reaction", "here": "HCl(g) → Cl* + H*"}, {"series": "dissociative adsorption, as the face changes (reaction: HCl(g) → Cl* + H*; crystal: InN; cover of the other sites: none)", "what_changes": "the face", "here": "(000-1)-2×2 with metal adatoms, at an adatom and the nearest rest atom (bare In and bare N)"}], "method": {"slab": "The slab has 8 atomic layers, and was built at the bulk's r²SCAN+rVV10 lattice constants. Its lowest two layers are held, as is the underside's ending of H on three dangling bonds in four and NH₃ on the fourth. The top's reconstruction and cover were chosen, and weren't tested against others. For this record DFT relaxed all but the 45 held atoms of the slab's 120 (In₅₁N₅₁H₁₈), in a periodic cell of 12.25 by 12.25 Å at 120° (1.30 nm²) that is 27.5 Å high.", "dft": "Plane-wave PAW DFT in our DFT code, with a cutoff of 510 eV (around which the plane waves fade out), a 2×2 mesh of k-points shifted from Γ by 0.5 and 0.5 of a step, Gaussian smearing of 0.02 eV and a dipole correction. Each gas is one molecule in a box, at the same cutoff. Structures were converged on r²SCAN+rVV10's own forces, to 0.03 eV/Å unless a doubt says otherwise, by our optimiser, in which a learned potential only chooses the next point. Each energy is then a single point with a search for lower electronic states, magnetic ones included. The values in HSE06-D3(BJ), rev-vdW-DF2 and RPBE are such single points on r²SCAN+rVV10's structures, and not those methods' own minima or saddles. RPBE has no dispersion term, so can put a state that dispersion binds, as it does a large adsorbed molecule, far too high.", "search": "Paths were searched with the potential PET-MAD (PET-MAD-S 1.6, learned from r²SCAN without spin), with D3(BJ) added. From 2 choices of reacting atoms it relaxed 80 poses with the bonds half made, tried to climb from 4 of them to saddles, and drove the bonds from 10 other starts, and found 5 paths, repeats included. The choices were of these sorts: Cl goes to the In adatom and H to the N rest atom; Cl goes to the N rest atom and H to the In adatom. One of the lowest paths was then tried in DFT. A lower path, or another reaction altogether, may exist. Any barrier between the gas and the path's start wasn't searched for in DFT.", "zero_point_terms": "They are harmonic, from the vibrations of 10 atoms at and around the reacting bonds, with all the others held. Each is for r²SCAN+rVV10's own states, and needn't suit a method whose value is between others."}, "known_errors": ["This sort of step missed our check against measurements. Against 3 measured activation energies of hydrides' and HCl's sticking on Si(001) and Ge(001), with zero-point terms added and the lowest of our mechanisms for each, r²SCAN+rVV10 was off by 0.33 eV on average (98% of their mean size), and too low in each. On the same structures the error was 0.26 eV (77%) in HSE06-D3(BJ), 0.21 eV (62%) in rev-vdW-DF2, 0.19 eV (57%) in RPBE. An apparent activation energy of sticking is only a rough measure of the saddle's energy from the gas.", "In 94 random steps of this kind, a second search with two to four times the tries found a path more than 0.1 eV lower, or one with no barrier, in 6, where barriers averaged 1.0 eV. Six slower ones hadn't ended, and neither search can find a mechanism that wasn't among its routes.", "On our structures, mostly of non-metals, VASP's single points repeated 133 of r²SCAN+rVV10's barriers to 0.008 eV on average (1% of their mean size), and 159 reaction energies to 0.012 eV (1%). A finer k-mesh moved such values by under 0.01 eV on average (under 1%), and by 0.17 eV at most.", "Energies are electronic ones, extrapolated to no smearing, with no zero-point, thermal or entropy terms and no spin–orbit coupling. They hold for this slab and coverage, and the slab's size wasn't varied for this case."], "reacting_bonds": {"site_and_mechanism": "Cl goes to the In adatom and H to the N rest atom", "bonds_to_form": ["Cl121–In119", "H122–N3"], "bonds_to_break": ["Cl121–H122"]}, "outcome": "No barrier was found along this path. DFT followed it downhill to the reacted state. It starts 0.30 eV below the reactants apart, with the gas's nearest atom 3.1 Å from one of the surface's.", "values": [{"quantity": "barrier from the path's start to its end", "definition": "No saddle was found, in r²SCAN+rVV10. The other methods didn't test that.", "eV": {"r²SCAN+rVV10": 0.0}}, {"quantity": "reaction energy", "definition": "The energy of the path's end less that of the reactants apart. It's negative where the step releases energy. The product is the minimum in which this path ends, and may not be the lowest.", "eV": {"r²SCAN+rVV10": -3.8, "HSE06-D3(BJ)": -4.06, "rev-vdW-DF2": -3.42, "RPBE": -3.3}, "agreement": "The slab's 3 methods with dispersion agree on the sign, and span 0.64 eV, or 17% of r²SCAN+rVV10's value. RPBE, without dispersion, has the same sign as r²SCAN+rVV10.", "zero_point_term_to_add_eV": {"r²SCAN+rVV10": 0.16}}], "states": {"about": "All of these are r²SCAN+rVV10's, unless a key names another method. An atom's number is its place in the cell, and a bonded neighbour is any atom within about 1.3 times the sum of the covalent radii, which at a saddle can be a mere contact. Energies count from the surface before the step, with any arriving gas far away. Stiff vibrations are the harmonic ones above 1300 cm⁻¹, of the atoms around the reacting bonds alone. A slab's gap and edges are those of the whole thin slab at its k-points, surface states and underside included, so they aren't the material's own. Those points omit Γ, so they can overstate even the slab's gap, and serve only to compare states. Where a molecule has no bound empty level, its LUMO is a state of its box. The dipole is the whole cell's, and is positive where its positive end is on top.", "in_order": [{"state": "the surface before the step", "is": "a minimum", "bonded_neighbours_Å": {"N3": "In15 2.07, In17 2.07, In13 2.07", "In119": "N10 2.21, N6 2.21, N7 2.21"}, "bader_charges_e": {"N3": -1.46, "In119": 1.24}, "gap_eV": {"r²SCAN+rVV10": 0.55, "HSE06-D3(BJ)": 0.95}, "band_edges_from_the_vacuum_eV": {"r²SCAN+rVV10": {"highest_filled": -4.68, "lowest_empty": -4.13}, "HSE06-D3(BJ)": {"highest_filled": -4.74, "lowest_empty": -3.79}}, "dipole_e_Å": -0.01}, {"state": "the arriving gas", "is": "a molecule of HCl", "lengths_Å": {"Cl121–H122": 1.28}, "stiff_vibrations_per_cm": [2974], "bonded_neighbours_Å": {"Cl121": "H122 1.28", "H122": "Cl121 1.28"}, "bader_charges_e": {"Cl121": -0.29, "H122": 0.29}, "homo_lumo_gap_eV": {"r²SCAN+rVV10": 7.77, "HSE06-D3(BJ)": 8.29}}, {"state": "the path's start", "is": "no minimum, but the point from which DFT's free relaxation began, as the potential's search placed it", "energy_eV": -0.3, "lengths_Å": {"Cl121–In119": 4.08, "H122–N3": 3.11, "Cl121–H122": 1.29}}, {"state": "the path's end", "is": "a minimum", "energy_eV": -3.8, "lengths_Å": {"Cl121–In119": 2.34, "H122–N3": 1.02, "Cl121–H122": 4.89}, "stiff_vibrations_per_cm": [3449], "bonded_neighbours_Å": {"N3": "H122 1.02, In15 2.13, In13 2.13, In17 2.15", "In119": "N10 2.25, N7 2.28, N6 2.28, Cl121 2.34", "Cl121": "In119 2.34", "H122": "N3 1.02"}, "bader_charges_e": {"N3": -1.42, "In119": 1.56, "Cl121": -0.61, "H122": 0.36, "sum over the atoms from the gas": -0.25}, "gap_eV": {"r²SCAN+rVV10": 0.5, "HSE06-D3(BJ)": 0.98}, "dipole_e_Å": -0.57}]}, "structures": {"about": "Positions in Å of the reacting groups and the atoms that hold them, with the vacuum along +z. The slab is periodic in its plane, so two bonded atoms may be printed a cell apart. The minima and saddles are r²SCAN+rVV10's.", "the path's start": "N3 1.02 1.76 17.75; N6 4.00 3.66 17.77; N7 1.17 5.29 17.77; N10 4.00 6.93 17.78; In13 1.97 0.10 16.93; In15 -0.89 1.76 16.93; In17 1.97 3.41 16.92; In119 3.05 5.28 18.92; Cl121 1.65 2.86 21.89; H122 1.30 2.25 20.81", "the path's end": "N3 1.03 1.78 17.56; N6 3.99 3.68 17.81; N7 1.19 5.30 17.81; N10 3.99 6.92 17.79; In13 2.02 0.03 16.87; In15 -0.99 1.76 16.87; In17 2.05 3.55 16.88; In119 3.07 5.33 19.09; Cl121 3.02 5.23 21.42; H122 1.03 1.79 18.58"}, "run_times": ["relaxations with the learned potential PET-MAD and D3(BJ) (120 atoms): 22 s on 8 vCPUs (Intel Xeon).", "search for the step's paths with the learned potential PET-MAD and D3(BJ) (122 atoms): 2,099 s on 16 vCPUs (Intel Xeon).", "r²SCAN+rVV10 relaxation in our DFT code, with the learned potential PET-MAD choosing the steps (120 atoms): 111 s on 16 vCPUs (Intel Xeon).", "r²SCAN+rVV10 single point in our DFT code, with a search for lower electronic states, 3 runs (120 to 122 atoms): 223 to 437 s each on 16 vCPUs (AMD EPYC, AMD EPYC 9755, Intel Xeon 6975P-C).", "r²SCAN+rVV10 relaxation of a molecule in our DFT code, with the learned potential PET-MAD choosing the steps (2 atoms): 14 s on 8 vCPUs (AMD EPYC).", "r²SCAN+rVV10 single point of a molecule in our DFT code, with a search for lower electronic states (2 atoms): 17 s on 8 vCPUs (AMD EPYC).", "r²SCAN+rVV10 search for saddles and their ends in our DFT code, with the learned potential PET-MAD choosing the steps (122 atoms): 339 s on 16 vCPUs (AMD EPYC).", "rev-vdW-DF2 single point of a molecule in our DFT code, with a search for lower electronic states (2 atoms): 9 s on 8 vCPUs (AMD EPYC).", "RPBE single point of a molecule in our DFT code, with a search for lower electronic states (2 atoms): 5 s on 8 vCPUs (AMD EPYC).", "HSE06-D3(BJ) single point of a molecule in our DFT code, with a search for lower electronic states (2 atoms): 9 s on 8 vCPUs (AMD EPYC).", "rev-vdW-DF2 single point in our DFT code, with a search for lower electronic states, 2 runs (120 to 122 atoms): 331 to 456 s each on 16 vCPUs (AMD EPYC 9755, Intel Xeon).", "RPBE single point in our DFT code, with a search for lower electronic states, 2 runs (120 to 122 atoms): 250 to 446 s each on 16 vCPUs (AMD EPYC 9755, Intel Xeon).", "HSE06-D3(BJ) single point in our DFT code, with a search for lower electronic states (120 atoms): 28 s on one H100.", "HSE06-D3(BJ) single point in our DFT code, with a search for lower electronic states (122 atoms): 1,296 s on 16 vCPUs (AMD EPYC).", "r²SCAN+rVV10 force constants by finite differences in our DFT code, 2 runs (120 to 122 atoms): 1,003 to 1,480 s each on 16 vCPUs (AMD EPYC, AMD EPYC 9755).", "r²SCAN+rVV10 force constants by finite differences in our DFT code (2 atoms): 20 s on 8 vCPUs (AMD EPYC)."]}